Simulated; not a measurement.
{"formula": "Fe3Al2Si4", "space_group": "Cmcm", "property": "magnetic order and moments", "units": {"net spin moment": "μB per formula unit", "spin moment of Fe": "μB"}, "notes": ["An atom's calculated moment is the spin within a sphere whose radius is about 0.4 of its shortest bond. That isn't what is measured: in an ionic crystal it leaves out part of the ion's spin, a tenth in one test. So no difference from a measured moment is worked out.", "The measured volume is a single paper's, mostly at room temperature, and other papers' can differ from it by 1 or 2%.", "A ground state's magnetic order is among collinear orders.", "A ground state's net spin moment is of the spins alone.", "A ground state's spin moment of Fe is of the spin within an atomic sphere.", "A hybrid's magnetic order is among a few collinear orders from r²SCAN's search.", "The starting structure is a measured one from the Crystallography Open Database, with 18 atoms in the primitive cell.", "Each ground state has the lowest of a few collinear magnetic orders, which needn't be the real crystal's.", "A method without structure_from relaxed the crystal itself. Its time sums all of its runs on this crystal, with any search of magnetic orders. A method with structure_from starts from that ground state, whose runs its time leaves out, and so does one with relaxed_again_from, which then relaxes the crystal by its own method. Runs on elements and free atoms, which many crystals share, are mostly left out too. Machines differ, so like runs' times can differ severalfold. K-points are counted before symmetry."], "calculated": {"the local density approximation": [{"method": "LDA", "program": "our DFT code", "values": {"magnetic order": "none", "net spin moment": 0.0, "spin moment of Fe": 0.0}, "volume_above_measured_percent": -7.2, "vCPU_hours": 0.88, "longest_run": "Our DFT code, LDA single point (18 atoms, 180 k-points, spin-polarised, light settings): 36 s on 4 vCPUs (AMD EPYC)"}], "GGAs": [{"method": "AM05", "program": "VASP 6.6.1", "values": {"magnetic order": "none", "net spin moment": 0.0, "spin moment of Fe": 0.0}, "volume_above_measured_percent": -5.4}, {"method": "BLYP", "program": "our DFT code", "values": {"magnetic order": "none", "net spin moment": 0.0, "spin moment of Fe": 0.0}, "volume_above_measured_percent": 1.5, "vCPU_hours": 0.83, "longest_run": "Our DFT code, BLYP single point (18 atoms, 144 k-points, spin-polarised, light settings): 41 s on 4 vCPUs (AMD EPYC)"}, {"method": "PBE", "program": "VASP 6.6.1", "values": {"magnetic order": "none", "net spin moment": 0.0, "spin moment of Fe": 0.0}, "volume_above_measured_percent": -2.4}, {"method": "PBE", "program": "our DFT code", "values": {"magnetic order": "none", "net spin moment": 0.0, "spin moment of Fe": 0.0}, "volume_above_measured_percent": -2.4, "vCPU_hours": 0.94, "longest_run": "Our DFT code, PBE single point (18 atoms, 180 k-points, spin-polarised, light settings): 42 s on 4 vCPUs (AMD EPYC)"}, {"method": "PBEsol", "program": "our DFT code", "values": {"magnetic order": "none", "net spin moment": 0.0, "spin moment of Fe": 0.0}, "volume_above_measured_percent": -5.0, "vCPU_hours": 0.8, "longest_run": "Our DFT code, PBEsol single point (18 atoms, 144 k-points, spin-polarised, light settings): 38 s on 4 vCPUs (AMD EPYC)"}, {"method": "PBEsol", "program": "VASP 6.6.1", "values": {"magnetic order": "none", "net spin moment": 0.0, "spin moment of Fe": 0.0}, "volume_above_measured_percent": -4.9}, {"method": "revPBE", "program": "our DFT code", "values": {"magnetic order": "none", "net spin moment": 0.0, "spin moment of Fe": 0.0}, "volume_above_measured_percent": -1.1, "vCPU_hours": 0.88, "longest_run": "Our DFT code, revPBE single point (18 atoms, 144 k-points, spin-polarised, light settings): 45 s on 4 vCPUs (AMD EPYC)"}, {"method": "RPBE", "program": "our DFT code", "values": {"magnetic order": "none", "net spin moment": 0.0, "spin moment of Fe": 0.0}, "volume_above_measured_percent": -0.6, "vCPU_hours": 0.86, "longest_run": "Our DFT code, RPBE single point (18 atoms, 144 k-points, spin-polarised, light settings): 42 s on 4 vCPUs (AMD EPYC)"}], "GGAs with dispersion forces": [{"method": "BEEF-vdW", "program": "VASP 6.6.1", "values": {"magnetic order": "none", "net spin moment": 0.0, "spin moment of Fe": 0.0}, "volume_above_measured_percent": -2.5}, {"method": "optB86b-vdW", "program": "VASP 6.6.1", "values": {"magnetic order": "none", "net spin moment": 0.0, "spin moment of Fe": 0.0}, "volume_above_measured_percent": -3.3}, {"method": "optB88-vdW", "program": "VASP 6.6.1", "values": {"magnetic order": "none", "net spin moment": 0.0, "spin moment of Fe": 0.0}, "volume_above_measured_percent": -2.0}, {"method": "PBE+D3", "program": "our DFT code", "values": {"magnetic order": "none", "net spin moment": 0.0, "spin moment of Fe": 0.0}, "volume_above_measured_percent": -5.5, "vCPU_hours": 0.82, "longest_run": "Our DFT code, PBE+D3 single point (18 atoms, 162 k-points, spin-polarised, light settings): 45 s on 4 vCPUs (AMD EPYC)"}, {"method": "rev-vdW-DF2", "program": "VASP 6.6.1", "values": {"magnetic order": "none", "net spin moment": 0.0, "spin moment of Fe": 0.0}, "volume_above_measured_percent": -3.2}, {"method": "revPBE+D3", "program": "our DFT code", "values": {"magnetic order": "none", "net spin moment": 0.0, "spin moment of Fe": 0.0}, "volume_above_measured_percent": -7.1, "vCPU_hours": 0.9, "longest_run": "Our DFT code, revPBE+D3 single point (18 atoms, 180 k-points, spin-polarised, light settings): 49 s on 4 vCPUs (AMD EPYC)"}, {"method": "rVV10", "program": "VASP 6.6.1", "values": {"magnetic order": "none", "net spin moment": 0.0, "spin moment of Fe": 0.0}, "volume_above_measured_percent": -1.3}, {"method": "vdW-DF-cx", "program": "VASP 6.6.1", "values": {"magnetic order": "none", "net spin moment": 0.0, "spin moment of Fe": 0.0}, "volume_above_measured_percent": -4.0}, {"method": "vdW-DF2", "program": "VASP 6.6.1", "values": {"magnetic order": "none", "net spin moment": 0.0, "spin moment of Fe": 0.0}, "volume_above_measured_percent": 2.9}, {"method": "vdW-DF3-opt2", "program": "VASP 6.6.1", "values": {"magnetic order": "none", "net spin moment": 0.0, "spin moment of Fe": 0.0}, "volume_above_measured_percent": -3.5}], "meta-GGAs": [{"method": "LAK", "program": "VASP 6.6.1", "qualified_as": {"net spin moment": "in its own antiferromagnetic order"}, "values": {"magnetic order": "antiferromagnetic", "net spin moment": 0.0, "spin moment of Fe": 1.4}, "volume_above_measured_percent": -1.9}, {"method": "MS2", "program": "VASP 6.6.1", "qualified_as": {"magnetic order": "undecided", "net spin moment": "in its own antiferromagnetic order"}, "notes": ["In our tests on magnetic metals, MS2's runs in VASP on one structure settled in states up to 0.17 eV per atom apart."], "values": {"magnetic order": "antiferromagnetic", "net spin moment": 0.0, "spin moment of Fe": 0.34}, "volume_above_measured_percent": -4.7}, {"method": "OFR2", "program": "VASP 6.6.1", "values": {"magnetic order": "none", "net spin moment": 0.0, "spin moment of Fe": 0.0}, "volume_above_measured_percent": -4.9}, {"method": "revTPSS", "program": "VASP 6.6.1", "values": {"magnetic order": "none", "net spin moment": 0.0, "spin moment of Fe": 0.0}, "volume_above_measured_percent": -5.5}, {"method": "r²SCAN", "program": "our DFT code", "values": {"magnetic order": "none", "net spin moment": 0.0, "spin moment of Fe": 0.0}, "volume_above_measured_percent": -4.9, "vCPU_hours": 3.3, "longest_run": "Our DFT code, r²SCAN single point (18 atoms, 144 k-points, spin-polarised, light settings): 2.1 min on 16 vCPUs (AMD EPYC)"}, {"method": "r²SCAN", "program": "VASP 6.6.1", "values": {"magnetic order": "none", "net spin moment": 0.0, "spin moment of Fe": 0.0}, "volume_above_measured_percent": -5.1}, {"method": "r²SCAN", "program": "ABINIT 10.8.3", "values": {"magnetic order": "none", "net spin moment": 0.0, "spin moment of Fe": 0.0}, "volume_above_measured_percent": -5.0}, {"method": "r²SCAN+D3", "program": "our DFT code", "values": {"magnetic order": "none", "net spin moment": 0.0, "spin moment of Fe": 0.0}, "volume_above_measured_percent": -6.3, "vCPU_hours": 2.4, "longest_run": "Our DFT code, r²SCAN+D3 single point (18 atoms, 180 k-points, spin-polarised, light settings): 1.9 min on 16 vCPUs (Intel Xeon)"}, {"method": "r²SCAN+D4", "program": "our DFT code", "values": {"magnetic order": "none", "net spin moment": 0.0, "spin moment of Fe": 0.0}, "volume_above_measured_percent": -5.8, "vCPU_hours": 3.2, "longest_run": "Our DFT code, r²SCAN+D4 single point (18 atoms, 162 k-points, spin-polarised, light settings): 3.1 min on 16 vCPUs (Intel Xeon)"}, {"method": "r²SCAN+rVV10", "program": "our DFT code", "values": {"magnetic order": "none", "net spin moment": 0.0, "spin moment of Fe": 0.0}, "volume_above_measured_percent": -5.3, "vCPU_hours": 2.8, "longest_run": "Our DFT code, r²SCAN+rVV10 single point (18 atoms, 162 k-points, spin-polarised, light settings): 1.9 min on 16 vCPUs (AMD EPYC)"}, {"method": "r²SCAN-L", "program": "VASP 6.6.1", "values": {"magnetic order": "none", "net spin moment": 0.0, "spin moment of Fe": 0.0}, "volume_above_measured_percent": -3.9}], "hybrid functionals": [{"method": "B3LYP", "program": "our DFT code", "qualified_as": {"magnetic order": "its energy against the other sort of order wasn't established"}, "values": {"magnetic order": "ferrimagnetic", "net spin moment": 0.04, "spin moment of Fe": 0.15}, "volume_above_measured_percent": -3.1, "vCPU_hours": 20, "longest_run": "Our DFT code, B3LYP relaxation (18 atoms, 81 k-points, spin-polarised, 5 steps): 25 min on 16 vCPUs (AMD EPYC)"}, {"method": "HSE06", "program": "our DFT code", "values": {"magnetic order": "none", "net spin moment": 0.0, "spin moment of Fe": 0.0}, "volume_above_measured_percent": -6.3, "vCPU_hours": 6.8, "longest_run": "Our DFT code, HSE06 relaxation (18 atoms, 81 k-points, 5 steps): 4.6 min on 16 vCPUs (AMD EPYC)"}, {"method": "HSE06+D3", "program": "our DFT code", "values": {"magnetic order": "none", "net spin moment": 0.0, "spin moment of Fe": 0.0}, "volume_above_measured_percent": -9.7, "vCPU_hours": 21, "longest_run": "Our DFT code, HSE06+D3 relaxation (18 atoms, 81 k-points, spin-polarised, 6 steps): 23 min on 16 vCPUs (AMD EPYC)"}, {"method": "HSEsol", "program": "our DFT code", "values": {"magnetic order": "none", "net spin moment": 0.0, "spin moment of Fe": 0.0}, "volume_above_measured_percent": -7.9, "vCPU_hours": 7.0, "longest_run": "Our DFT code, HSEsol single point (18 atoms, 81 k-points, spin-polarised): 5.0 min on 16 vCPUs (AMD EPYC)"}, {"method": "PBE0", "program": "our DFT code", "qualified_as": {"magnetic order": "its energy against the other sort of order wasn't established"}, "values": {"magnetic order": "ferrimagnetic", "net spin moment": 0.06, "spin moment of Fe": 1.09}, "volume_above_measured_percent": -5.4, "vCPU_hours": 29, "longest_run": "Our DFT code, PBE0 single point (18 atoms, 81 k-points, spin-polarised): 42 min on 16 vCPUs (Intel Xeon)"}, {"method": "r²SCAN0", "program": "our DFT code", "qualified_as": {"magnetic order": "its energy against the other sort of order wasn't established"}, "values": {"magnetic order": "ferrimagnetic", "net spin moment": 0.6, "spin moment of Fe": 2.15}, "volume_above_measured_percent": -1.7, "vCPU_hours": 35, "longest_run": "Our DFT code, r²SCAN0 relaxation (18 atoms, 81 k-points, spin-polarised, 8 steps): 62 min on 16 vCPUs (Intel Xeon)"}, {"method": "r²SCANh", "program": "our DFT code", "values": {"magnetic order": "none", "net spin moment": 0.0, "spin moment of Fe": 0.0}, "volume_above_measured_percent": -6.2, "vCPU_hours": 30, "longest_run": "Our DFT code, r²SCANh relaxation (18 atoms, 81 k-points, spin-polarised, 5 steps): 32 min on 16 vCPUs (Intel Xeon)"}]}, "without_a_value": [{"methods": ["PBE+U in our DFT code"], "why": "Our set-up doesn't run it: PBE+U's Hubbard U and elements' energies were fitted to oxides, and don't hold in an alloy."}, {"methods": ["SCAN in VASP"], "why": "Our set-up doesn't run it."}]}